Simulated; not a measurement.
{"formula": "TlYBr4", "space_group": "C2/m", "property": "band gap", "method": {"name": "HSE06, without phonons or spin–orbit coupling, but for the values that name the coupling", "program": "dft", "known_error": "In our tests on 150 semiconductors to which it gave 1 to 4 eV, HSE06 missed the measured gap by 0.3 eV on average, and was up to about 1 eV too narrow in ionic ones."}, "notes": ["The change that spin–orbit coupling makes to the gap is from HSE06 made self-consistent with it.", "In our tests on five halides of Tl or Pb, HSE06's gap with the coupling was 0.4 to 1.0 eV narrower than the measured one.", "Coordinates of k are in the reciprocal axes of the conventional cell."], "structure": {"cell": {"a": 12.388, "b": 4.206, "c": 8.294, "beta": 105.35}, "sites": [["Tl", "2a", 0, 0, 0], ["Y", "2d", 0, 0.5, 0.5], ["Br", "4i", 0.1255, 0, 0.4083], ["Br", "4i", 0.3625, 0, 0.1798]], "relaxed_in": "r²SCAN+rVV10", "starting_structure": "a calculated one from the Alexandria database"}, "values": {"band_gap_eV": 3.55, "gap_type": "indirect", "valence_top_at": "zone-boundary point k = (0, 0, 0.5)", "conduction_bottom_at": "zone-boundary point k = (1, 0, −0.5)", "least_direct_gap_eV": 3.66, "least_direct_gap_at": "zone-boundary point k = (1, 0, −0.5)", "band_gap_with_spin_orbit_eV": 3.5, "least_direct_gap_with_spin_orbit_eV": 3.6}, "ground_state": {"method": "r²SCAN+rVV10", "program": "dft", "energy_above_hull_meV_per_atom": 57, "band_gap_eV": 2.95, "band_gap_with_spin_orbit_eV": 2.9, "magnetic_order": "none"}, "run_times": {"this_property": ["HSE06 single point with band energies, 2 runs (6 atoms, bands at 2 k-points): 7 s (25 k-points) and 13 s (60 k-points) on 16 vCPUs (Intel Xeon).", "HSE06+SOC single point with band energies (6 atoms, 25 k-points, bands at 2 k-points): 60 s on 16 vCPUs (Intel Xeon).", "Together these used 21 vCPU-minutes."]}}